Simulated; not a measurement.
{"formula": "Ti6Co5Ir", "space_group": "Immm", "property": "electric field gradients and quadrupole couplings", "method": {"name": "r²SCAN", "program": "dft", "known_error": "These runs use the DFT code's usual PAW data, as the ground state did."}, "notes": ["The gradients are for atoms at rest. Vzz is the tensor's principal value of largest size. A coupling is the size of eQVzz/h, for the isotope's tabulated quadrupole moment Q (Stone, IAEA, INDC(NDS)-0833, 2021). A site's number counts its element's sites in the structure's order.", "Spin–orbit coupling is left out, which can move the gradients at and beside Ir. In our tests it moved some heavy elements' by next to nothing, and Bi's in Bi₂Se₃ by over half.", "The gradients are those of the magnetic state, whose order, uneven filling of the orbitals or slight distortion can give a site a gradient or an asymmetry that the structure's symmetry forbids. Where it makes a site's atoms differ, the largest is given. An NQR line leaves out the hyperfine field of that order, which would split it.", "The remaining notes are on the crystal's structure and ground state.", "r²SCAN can give a metal moments that are too large, or that the real one lacks, and can choose the wrong order."], "caution": "Some of these results are doubtful; see the notes after them.", "values": {"sites": {"Ti1": {"Vzz_1e21_V_per_m2": 1.0, "asymmetry": 0.52, "isotope": "49Ti", "quadrupole_coupling_size_MHz": 5.97, "highest_NQR_line_MHz": 1.24}, "Ti2": {"Vzz_1e21_V_per_m2": -1.03, "asymmetry": 0.13, "isotope": "49Ti", "quadrupole_coupling_size_MHz": 6.17, "highest_NQR_line_MHz": 1.32}, "Co1": {"Vzz_1e21_V_per_m2": 1.37, "asymmetry": 0.42, "isotope": "59Co", "quadrupole_coupling_size_MHz": 13.9, "highest_NQR_line_MHz": 2.93}, "Co2": {"Vzz_1e21_V_per_m2": 0.33, "asymmetry": 0.2, "isotope": "59Co", "quadrupole_coupling_size_MHz": 3.39, "highest_NQR_line_MHz": 0.723}, "Co3": {"Vzz_1e21_V_per_m2": -0.58, "asymmetry": 0.52, "isotope": "59Co", "quadrupole_coupling_size_MHz": 5.87, "highest_NQR_line_MHz": 1.22}, "Ir": {"Vzz_1e21_V_per_m2": -3.07, "asymmetry": 0.71, "Vzz_axis": "along c", "isotope": "191Ir", "quadrupole_coupling_size_MHz": 60.5, "highest_NQR_line_MHz": 32.7}}}, "structure": {"cell": {"a": 4.259, "b": 6.017, "c": 12.788}, "sites": [["Ti", "4g", 0, 0.2435, 0], ["Ti", "8l", 0, 0.2531, 0.3306], ["Co", "2b", 0, 0.5, 0.5], ["Co", "4i", 0, 0, 0.1659], ["Co", "4j", 0.5, 0, 0.3347], ["Ir", "2c", 0.5, 0.5, 0]], "relaxed_in": "r²SCAN", "starting_structure": "a calculated one from the Alexandria database"}, "ground_state": {"method": "r²SCAN", "program": "dft", "energy_above_hull_meV_per_atom": 0, "magnetic_order": "ferromagnetic"}, "notes_on_the_results": {"notes": ["At Ir, a coarser mesh of k-points changes the gradient by 6%.", "By Löwdin's projections in the DFT code, Ir's d orbitals hold 7.98 electrons, and dxy + dx²−y² − (dxz + dyz)/2 − dz² is −0.01, with z along the axis of Vzz. These counts move charge from anions to cations, so they compare only between sites with like neighbours, and to about 0.03 electron. A positive imbalance makes Vzz more positive, but uneven p orbitals, which aren't counted, often outweigh it.", "The gradient at Ir is less sure than the known error says.", "At Ti1, Ti2, Co1, Co2 and Co3, a coarser mesh of k-points may change the gradient by up to a quarter, or by 0.04 × 10²¹ V/m² where it is small."]}, "run_times": {"this_property": ["r²SCAN single point with electric field gradients (12 atoms, 1,125 k-points, spin-polarised): 90 s on 16 vCPUs (Intel Xeon).", "r²SCAN single point with electric field gradients on a coarser k-mesh as a check (12 atoms, 540 k-points, spin-polarised): 2.0 min on 4 vCPUs (Intel Xeon).", "r²SCAN single point (12 atoms, 540 k-points, spin-polarised): 43 s on 16 vCPUs (AMD EPYC).", "Together these used 43 vCPU-minutes."]}}